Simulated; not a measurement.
{"formula": "SrInP", "space_group": "Pnma", "property": "band gap", "method": {"name": "HSE06, without phonons or spin–orbit coupling, but for the values that name the coupling", "program": "dft", "known_error": "In our tests HSE06 closed several narrow gaps, of up to 0.3 eV, and an optical one of 0.75 eV. A zero can also be false where the real crystal has a lower symmetry."}, "notes": ["The change that spin–orbit coupling makes to the gap is from HSE06 made self-consistent with it."], "structure": {"cell": {"a": 7.426, "b": 4.793, "c": 9.206}, "sites": [["Sr", "4c", 0.1308, 0.25, 0.1613], ["In", "4c", 0.4887, 0.25, 0.9203], ["P", "4c", 0.1492, 0.25, 0.8276]], "relaxed_in": "r²SCAN+rVV10", "starting_structure": "a guess, made by putting other elements into a known structure and scaling its cell"}, "values": {"band_gap_eV": 0.0, "band_gap_with_spin_orbit_eV": 0.0}, "ground_state": {"method": "r²SCAN+rVV10", "program": "dft", "energy_above_hull_meV_per_atom": 20, "band_gap_eV": 0.0, "magnetic_order": "none"}, "notes_on_the_results": {"notes": ["The valence and conduction bands overlap, by at least 0.15 eV.", "With the coupling, the valence and conduction bands overlap, by at least 0.14 eV."]}, "run_times": {"this_property": ["HSE06 single point with band energies (12 atoms, 54 k-points, bands at 12 k-points): 28 s on 16 vCPUs (AMD EPYC).", "r²SCAN+SOC single point with band energies (12 atoms, 90 k-points, with a search for the band edges over many further k-points): 45 s on 16 vCPUs (AMD EPYC).", "HSE06+SOC single point with band energies (12 atoms, 54 k-points, bands at 4 k-points): 3.1 min on 32 vCPUs (Intel Xeon).", "r²SCAN single point (12 atoms, 45 k-points): 13 s on 4 vCPUs (Intel Xeon).", "r²SCAN single point (12 atoms, 280 k-points): 10 s on 16 vCPUs (AMD EPYC).", "r²SCAN single point with band energies, 2 runs (12 atoms, 144 k-points): 12 s (bands at 137 k-points) and 17 s (bands at 422 k-points) on 16 vCPUs (AMD EPYC).", "r²SCAN single point with band energies, 2 runs (12 atoms, 144 k-points): 13 s (bands at 10 k-points) and 24 s (bands at 20 k-points) on 4 vCPUs (Intel Xeon).", "Together these used 2.2 vCPU-hours."]}}